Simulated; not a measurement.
{"series": "Reduction of Sn(IV) with n × chloride, at a net charge of −2, to Sn(II), with a proton for each electron", "what_changes": "the number of ligands, n", "about": "These values are gathered from the members' own records, and the series may have further members that aren't given here. A pair of members is compared in the methods that have both. The methods disagree on it if two put it in opposite orders, each by more than any stated margin, and it's otherwise too close to tell if one is within that margin. Signs are counted likewise. A percentage is null where the mean size is within the margin. Agreement between methods doesn't show that they're right.", "quantities": [{"quantity": "standard potential against the hydrogen electrode, in V, with no outer waters", "methods_and_checks": ["Single points in def2-TZVPD and SMD water, with any CCSD(T) in a local approximation (DLPNO) and near its basis limit, on B3LYP-D4's structures and vibrations of the lowest forms that a learned potential proposed, at 25 °C. Each species' form was chosen by ωB97M-V, allowing for outer waters, and so needn't be its lowest without them, or in another method. Against 76 potentials that were measured, or follow from measured constants, ωB97M-V's values with no outer waters were 0.47 V off on average (83% of their mean size), with a mean error of +0.43. The other methods' average misses were: PBE0-D3(BJ) 0.36, r²SCAN-D4 0.27, LC-ωPBE-D3(BJ) 0.44, CCSD(T) 0.29 (on 12). Between like-charged cases that differ only in the ion or the ligand, the 104 changes were off by 29% of their measured mean size, and 99% of the 83 of 0.2 V or more had the right sign. Within one oxidation state, the 46 changes were off by 18% of their measured mean size, and 100% of the 35 of 0.2 V or more had the right sign. The check of ωB97M-V, whose marks were 0.3 V, 50% and 85%, was missed."], "members": [{"member": "n = 2", "note": "[SnCl₂(OH)₄]²⁻ + 2 H⁺ + 2 e⁻ ⇌ [SnCl₂(OH)₂]²⁻ + 2 H₂O.", "ωB97M-V": 0.16, "PBE0-D3(BJ)": 0.22, "r²SCAN-D4": 0.07, "LC-ωPBE-D3(BJ)": 0.06, "CCSD(T)": 0.12}, {"member": "n = 3", "note": "[SnCl₃(OH)₃]²⁻ + 2 H⁺ + 2 e⁻ ⇌ [SnCl₃(OH)]²⁻ + 2 H₂O. Its record lists a doubt.", "ωB97M-V": 0.24, "PBE0-D3(BJ)": 0.31, "r²SCAN-D4": 0.15, "LC-ωPBE-D3(BJ)": 0.14, "CCSD(T)": 0.21}, {"member": "n = 4", "note": "[SnCl₄(OH)₂]²⁻ + 2 H⁺ + 2 e⁻ ⇌ [SnCl₄]²⁻ + 2 H₂O. Its record lists a doubt.", "ωB97M-V": 0.28, "PBE0-D3(BJ)": 0.36, "r²SCAN-D4": 0.19, "LC-ωPBE-D3(BJ)": 0.17, "CCSD(T)": 0.26}], "agreement": {"margin": 0.05, "all methods": {"on_each_member's_sign": {"agree": 3, "disagree": 0}, "on_each_pair's_order": {"agree": 2, "disagree": 0, "too_close_to_tell": 1}}, "PBE0-D3(BJ) against ωB97M-V": {"on_each_member's_sign": {"agree": 3, "disagree": 0}, "on_each_pair's_order": {"agree": 2, "disagree": 0, "too_close_to_tell": 1}, "mean_difference": 0.07, "mean_absolute_difference_as_percent_of_the_mean_size": 30.9, "mean_absolute_difference_in_changes_between_members_as_percent_of_their_mean_size": 16.7}, "r²SCAN-D4 against ωB97M-V": {"on_each_member's_sign": {"agree": 3, "disagree": 0}, "on_each_pair's_order": {"agree": 2, "disagree": 0, "too_close_to_tell": 1}, "mean_difference": -0.09, "mean_absolute_difference_as_percent_of_the_mean_size": 39.7, "mean_absolute_difference_in_changes_between_members_as_percent_of_their_mean_size": 0.0}, "LC-ωPBE-D3(BJ) against ωB97M-V": {"on_each_member's_sign": {"agree": 3, "disagree": 0}, "on_each_pair's_order": {"agree": 2, "disagree": 0, "too_close_to_tell": 1}, "mean_difference": -0.103, "mean_absolute_difference_as_percent_of_the_mean_size": 45.6, "mean_absolute_difference_in_changes_between_members_as_percent_of_their_mean_size": 8.3}, "CCSD(T) against ωB97M-V": {"on_each_member's_sign": {"agree": 3, "disagree": 0}, "on_each_pair's_order": {"agree": 2, "disagree": 0, "too_close_to_tell": 1}, "mean_difference": -0.03, "mean_absolute_difference_as_percent_of_the_mean_size": 13.2, "mean_absolute_difference_in_changes_between_members_as_percent_of_their_mean_size": 16.7}}}, {"quantity": "standard potential against the hydrogen electrode, in V, with 12 outer waters", "methods_and_checks": ["Single points in def2-TZVPD and SMD water, with any CCSD(T) in a local approximation (DLPNO) and near its basis limit, on B3LYP-D4's structures and vibrations of the lowest forms that a learned potential proposed, at 25 °C. Any CCSD(T) has ωB97M-V's outer waters. All methods share their arrangements, which scatter by about 6 kJ/mol a solute, so small differences between members may be chance. Against 76 potentials that were measured, or follow from measured constants, ωB97M-V's values with 12 outer waters were 0.20 V off on average (34% of their mean size), with a mean error of +0.12. The other methods' average misses were: PBE0-D3(BJ) 0.19, r²SCAN-D4 0.31, CCSD(T) 0.08 (on 12). Between like-charged cases that differ only in the ion or the ligand, the 104 changes were off by 35% of their measured mean size, and 96% of the 83 of 0.2 V or more had the right sign. Within one oxidation state, the 46 changes were off by 14% of their measured mean size, and 100% of the 35 of 0.2 V or more had the right sign. The check of ωB97M-V, whose marks were 0.3 V, 50% and 85%, was passed."], "members": [{"member": "n = 3", "note": "[SnCl₃(OH)₃]²⁻ + 2 H⁺ + 2 e⁻ ⇌ [SnCl₃(OH)]²⁻ + 2 H₂O. Its record lists a doubt.", "ωB97M-V": 0.18, "PBE0-D3(BJ)": 0.3, "r²SCAN-D4": 0.11, "CCSD(T)": 0.15}, {"member": "n = 4", "note": "[SnCl₄(OH)₂]²⁻ + 2 H⁺ + 2 e⁻ ⇌ [SnCl₄]²⁻ + 2 H₂O. Its record lists a doubt.", "ωB97M-V": 0.25, "PBE0-D3(BJ)": 0.39, "r²SCAN-D4": 0.19, "CCSD(T)": 0.22}], "agreement": {"margin": 0.05, "all methods": {"on_each_member's_sign": {"agree": 2, "disagree": 0}, "on_each_pair's_order": {"agree": 1, "disagree": 0}}, "PBE0-D3(BJ) against ωB97M-V": {"on_each_member's_sign": {"agree": 2, "disagree": 0}, "on_each_pair's_order": {"agree": 1, "disagree": 0}, "mean_difference": 0.13, "mean_absolute_difference_as_percent_of_the_mean_size": 60.5, "mean_absolute_difference_in_changes_between_members_as_percent_of_their_mean_size": 28.6}, "r²SCAN-D4 against ωB97M-V": {"on_each_member's_sign": {"agree": 2, "disagree": 0}, "on_each_pair's_order": {"agree": 1, "disagree": 0}, "mean_difference": -0.065, "mean_absolute_difference_as_percent_of_the_mean_size": 30.2, "mean_absolute_difference_in_changes_between_members_as_percent_of_their_mean_size": 14.3}, "CCSD(T) against ωB97M-V": {"on_each_member's_sign": {"agree": 2, "disagree": 0}, "on_each_pair's_order": {"agree": 1, "disagree": 0}, "mean_difference": -0.03, "mean_absolute_difference_as_percent_of_the_mean_size": 14.0, "mean_absolute_difference_in_changes_between_members_as_percent_of_their_mean_size": 0.0}}}]}